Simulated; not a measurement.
{"formula": "ZnGa", "space_group": "C2/m", "property": "relaxed structure and formation energy", "method": {"name": "r²SCAN", "program": "dft", "known_error": "On alloys and other crystals with few anions or none in our tests, it missed measured formation enthalpies by 0.05 eV per atom and volumes by 1.5% on average. Its competing phases and elements may have used any of our builds. Put on one zero, their energies agreed within 0.13 meV per atom in nine of ten, but about one magnetic run in fifty ended in another state."}, "notes": ["A learned potential took the relaxation's first steps, and DFT finished it. No distortion of lower symmetry was looked for, except any that an order of spins or orbitals brings, so the crystal may be unstable against one.", "The hull is built from a list of measured and predicted phases of these elements, in the same method. Most of those were relaxed by a learned potential and then loosely by DFT, which in a few left the potential's cell as it was.", "The states at the Fermi level are averaged over about 0.1 eV.", "A label such as Zn1 counts that element's sites, in the structure's order.", "The formation energy is relative to hcp Zn and α-Ga."], "caution": "Some of these results are doubtful; see the notes after them.", "values": {"formation_energy_eV_per_atom": 0.067, "energy_above_hull_meV_per_atom": 67, "cohesive_energy_eV_per_atom": 2.09, "band_gap_eV": 0.0, "states_at_fermi_level_per_eV_per_atom": 0.27, "unenhanced_sommerfeld_coefficient_mJ_per_K2_per_mol_of_atoms": 0.63, "density_g_per_cm3": 6.87, "volume_Å3_per_atom": 16.33, "magnetic_order": "none", "dimensions_of_bonding": 3, "is_polar": false, "nearest_neighbours_Å": {"Ga–Ga": 2.6, "Zn–Ga": 2.61}, "neighbours": {"Zn1": "7 Ga at 2.67 to 2.79 Å and 4 Zn (1 at 2.80, 2 at 2.84 and 1 at 3.09 Å)", "Zn2": "5 Ga at 2.61 to 2.86 Å and 5 Zn (2 at 2.65, 1 at 2.80 and 2 at 2.84 Å)", "Ga1": "6 Zn at 2.61 to 2.79 Å and 3 Ga (1 at 2.81 and 2 at 2.84 Å)", "Ga2": "4 Ga (1 at 2.60, 1 at 2.81 and 2 at 2.84 Å) and 6 Zn at 2.70 to 2.86 Å"}, "lowest_mixture_of_other_formulas": [{"formula": "Ga", "share_of_atoms": 0.5}, {"formula": "Zn", "share_of_atoms": 0.5}], "energy_above_that_mixture_meV_per_atom": 67}, "structure": {"cell": {"a": 10.136, "b": 2.838, "c": 9.093, "beta": 92.7}, "sites": [["Zn", "4i", 0.1062, 0, 0.1279], ["Zn", "4i", 0.2747, 0, 0.3813], ["Ga", "4i", 0.369, 0, 0.1195], ["Ga", "4i", 0.4558, 0, 0.632]], "relaxed_in": "r²SCAN", "before_relaxation": {"source": "a calculated one from the Alexandria database", "space_group": "P-1", "cell": {"a": 2.909, "b": 5.223, "c": 9.063, "alpha": 92.38, "beta": 98.83, "gamma": 95.34}, "sites": [["Zn", "2i", 0.0459, 0.191, 0.1199], ["Zn", "2i", 0.2022, 0.5587, 0.3784], ["Ga", "2i", 0.3364, 0.9268, 0.6289], ["Ga", "2i", 0.4211, 0.3127, 0.871]]}}, "notes_on_the_results": {"notes": ["The crystal's relaxation moved far from the starting structure.", "The crystal's relaxation began in space group P-1 with 8 atoms in the primitive cell, and ended within 0.03 Å of the higher symmetry of space group C2/m.", "Another structure of this formula, one from Alexandria in space group Cmcm, lies 16 meV per atom below the crystal. That structure has a formation energy of 0.051 eV per atom and 16.0 Å³ per atom, and is listed with 4 atoms in its primitive cell. On its own mesh of k-points, that structure's gap is zero in r²SCAN.", "No lower state came from starting with parallel spins."]}, "run_times": {"relaxation_and_ground_state": ["The learned potential PET-MAD, first guess at the structure, which DFT may not use (8 atoms): 12 s on 4 vCPUs (Intel Xeon).", "r²SCAN single point, 2 runs (8 atoms): 7 s (264 k-points, light settings) and 9 s (72 k-points, spin-polarised) on 4 vCPUs (AMD EPYC).", "r²SCAN single point, 2 runs (8 atoms, 264 k-points, spin-polarised, light settings): 5 s each on 16 vCPUs (AMD EPYC).", "r²SCAN relaxation, 3 runs (8 atoms): from 26 s (312 k-points, 15 steps) to 55 s (800 k-points, 10 steps) on 16 vCPUs, summing to 2.2 min.", "r²SCAN single point with band energies (8 atoms, 392 k-points, bands at 885 k-points): 21 s on 16 vCPUs (Intel Xeon).", "Together these used 46 vCPU-minutes."]}}